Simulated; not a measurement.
{"film": "amorphous Hf₂Si₂O₅N₂", "guest": "Tl", "method": "Plane-wave PAW DFT in our DFT code, at Γ, in fixed periodic cells with one added atom of the guest. Many starts were proposed by a learned potential, and r²SCAN found every structure here, with a cutoff of 330 eV, coarse grids and a held total spin. Energies are single points at those structures, with a free spin and the program's search for lower electronic states, in r²SCAN, r²SCAN+rVV10 and PBEsol at 570 eV, and in HSE06 and DD-PBE0 at 510 eV. (The cutoffs are smooth, and the program's warnings quote their upper ends, 10% higher.) Another method may prefer another site, spin or path than r²SCAN's. DD-PBE0 is PBE0 with 1/ε∞ of exact exchange, here 0.27. A full shell with a wide gap was tested for a magnetic state only in r²SCAN. There is no spin–orbit coupling, and no thermal or zero-point term. A cell's highest filled and lowest empty Kohn–Sham levels are given where they lie at the guest, shifted for its images, which can put them outside the gap.", "cells": "The film is modelled by 6 periodic cells, with no surface, which were chosen from 12 for a low energy, a wide gap and few dangling bonds. First the learned potential PET-MAD-S 1.6 quenched them from the melt at a median rate of about 70 K/ps, with springs to keep hot anions from pairing. r²SCAN, in an earlier build of our DFT code, then aged each by keeping whichever of over 100 local disturbances lowered it, and r²SCAN+rVV10 relaxed it to zero stress. This record uses 2 of them.", "check_against_measurements": "We found no measured energy of solution or charge level to check these against. Ten ions' bonds in silica, two silicate glasses and As₂Se₃ were a mean of 3.7% from those in X-ray absorption, and mostly too long, which missed our mark of 3%. The measured ions have compensating charges nearby, which these lack, and six are in a glass of another composition.", "known_errors": "Cells scatter by a median 0.14 eV, and in 10 trials another seed's first search moved the stablest energy by a mean of 0.15 eV (each about 6% of a typical one), and at worst by 0.65 eV. In cells four times as large, 9 energies at charge +1 moved by a mean of 0.02 eV (about 1%), 16 at +2 by 0.10 eV (2%), and 10 at higher charges by 0.25 eV (5%), and at worst by 0.53 eV. About a tenth of charged sites have a potential that is centred away from the guest, and can be further off. VASP's r²SCAN, at the same structures, differed from 21 energies of solution by a mean of 0.04 eV (1.5%). A search twice as hard found a site over 0.1 eV lower for 16 of 81 charges, and ended that much higher for 3. Real films have rarer and deeper sites, and other defects, than a few small cells do, and their density may differ.", "film_alone": {"atoms_in_a_cell": {"Hf": 20, "N": 20, "O": 50, "Si": 20}, "density_g_per_cm3": 6.31, "r²SCAN_permittivity_at_Γ_as_a_median_of_three_cells": {"static": 11.9, "optical": 3.76}, "gap_at_Γ_eV": {"r²SCAN": 3.48, "r²SCAN+rVV10": 3.44, "PBEsol": 3.03, "HSE06": 4.38, "DD-PBE0": 5.3}}, "definitions": "An energy of solution is that of moving one atom from its own crystal (hcp Tl, relaxed in each semilocal method on a dense mesh), or from the vacuum, to the lowest site found in a cell. Any electrons go to or from the middle of that method's gap. A real contact sets another Fermi level, and each eV higher adds the charge × 1 eV, so a negative energy needn't mean that the metal dissolves. A charge is the whole cell's, and needn't be the guest's oxidation state. Its images are corrected by Kumagai and Oba's scheme. Charges from 0 to +3 were tried. A learned potential relaxed over 100 starts in a cell, in its voids and its bonds, and at each charge r²SCAN relaxed the lowest few and some others. In cell 2 r²SCAN also started from low sites found there for Rb. The guest replaces no atom, so a slow reaction with the film could end lower. A charge has values only if r²SCAN leaves no loose electron, hole or spin in the film in at least half of the cells, though the film's own bonds may take up or give a pair of electrons. A level under 0 or over the gap lies in a band. Two of the film's atoms count as bonded up to 0.33 Å over their covalent radii's sum, unless both are Si, Ge, B or P and they share two or more N, O or C neighbours. A bond is listed as broken or made only if their distance also changes by over 0.5 Å, and a metal's contacts with metals, Si or Ge aren't listed.", "stablest_charge_at_mid-gap": {"r²SCAN": "+1", "r²SCAN+rVV10": "+1", "PBEsol": "+1", "HSE06": "+1", "DD-PBE0": "+1"}, "its_mean_energy_of_solution_eV": {"from_its_crystal": {"r²SCAN": 0.25, "r²SCAN+rVV10": -0.03, "PBEsol": 0.4}, "from_the_free_atom": {"r²SCAN": -1.83, "r²SCAN+rVV10": -2.38, "PBEsol": -1.99, "HSE06": -1.54, "DD-PBE0": -1.59}}, "references'_moments_μB": {"the_free_atom": 1.0}, "mean_charge_levels_over_the_valence_edge_eV": {"r²SCAN": {"+3/+1": 0.19}, "r²SCAN+rVV10": {"+3/+1": 0.19}, "PBEsol": {"+3/+1": 0.18}, "HSE06": {"+3/+1": 0.85}, "DD-PBE0": {"+3/+1": 1.34}}, "methods_agree_on": {"the_stablest_charge": true, "the_sign_from_its_crystal": false, "the_sign_from_the_free_atom": true}, "by_charge": {"+1": {"mean_from_its_crystal_eV": {"r²SCAN": 0.25, "r²SCAN+rVV10": -0.03, "PBEsol": 0.4}, "mean_from_the_free_atom_eV": {"r²SCAN": -1.83, "r²SCAN+rVV10": -2.38, "PBEsol": -1.99, "HSE06": -1.54, "DD-PBE0": -1.59}, "r²SCAN_lowest_sites": {"cell 1": {"from_its_crystal_eV": 0.79, "charge_correction_in_that_eV": 0.11, "film's_bonds_changed": {"broken": {"Hf–O": 12, "Hf–N": 2, "Si–O": 3}, "made": {"Hf–O": 10, "Hf–N": 5, "Si–O": 2}}, "neighbours_Å": "O 2.40, N 2.71, Si 2.93", "guest's_Bader_charge_e": 0.71, "cell's_moment_μB": 0, "atoms_within_3.6_Å_of_the_guest_xyz": "O 0.89 -0.70 2.11; N 2.31 -0.56 -1.29; O -1.78 -1.82 1.18; O -2.13 -0.12 -1.95; Si -1.44 1.31 -2.19; O 1.74 1.80 1.61; O 0.05 1.50 -2.71; O -0.14 -2.69 -1.58; Si 2.17 0.35 2.25; O -1.55 2.51 -1.14; Hf -0.87 -1.48 2.90; Hf 1.99 0.83 -2.75"}, "cell 2": {"from_its_crystal_eV": -0.29, "charge_correction_in_that_eV": 0.17, "film's_bonds_changed": "none", "neighbours_Å": "none (the nearest is O at 2.77)", "guest's_Bader_charge_e": 0.78, "cell's_moment_μB": 0, "atoms_within_3.6_Å_of_the_guest_xyz": "O 2.14 0.90 -1.51; O -0.47 -2.42 1.38; N -0.80 0.18 2.81; Hf -2.05 -1.53 2.40; N 2.30 -0.24 2.64; N 3.47 -0.74 0.25; Si 0.76 0.01 3.50; Si 0.75 -3.37 0.98"}}}, "+2": {"mean_from_its_crystal_eV": {"r²SCAN": 1.95, "r²SCAN+rVV10": 1.63, "PBEsol": 2.06}, "mean_from_the_free_atom_eV": {"r²SCAN": -0.14, "r²SCAN+rVV10": -0.72, "PBEsol": -0.33, "HSE06": 0.1, "DD-PBE0": 0.02}, "r²SCAN_lowest_sites": {"cell 1": {"from_its_crystal_eV": 2.53, "charge_correction_in_that_eV": 0.41, "film's_bonds_changed": {"broken": {"Hf–O": 12, "Hf–N": 2, "Si–O": 3}, "made": {"Hf–O": 11, "Hf–N": 6, "Si–O": 2}}, "neighbours_Å": "O 2.38, N 2.71, Si 2.92", "guest's_Bader_charge_e": 0.71, "cell's_moment_μB": 1.0, "atoms_within_3.6_Å_of_the_guest_xyz": "O 0.88 -0.71 2.10; N 2.30 -0.59 -1.30; O -1.79 -1.83 1.16; O -2.12 -0.14 -1.94; Si -1.45 1.29 -2.18; O 1.72 1.79 1.57; O 0.04 1.55 -2.68; Si 2.16 0.34 2.22; O -1.54 2.53 -1.15; O -0.17 -2.78 -1.59; Hf -0.89 -1.48 2.88; Hf 1.98 0.80 -2.77"}, "cell 2": {"from_its_crystal_eV": 1.36, "charge_correction_in_that_eV": 0.48, "film's_bonds_changed": {"broken": {"Hf–O": 1, "Si–N": 1}, "made": {"Hf–O": 2, "Si–O": 1}}, "neighbours_Å": "N 2.71", "guest's_Bader_charge_e": 0.75, "cell's_moment_μB": 1.0, "guest's_Hirshfeld_moment_μB": 0.01, "lowest_empty_level": {"over_the_film's_valence_edge_eV": 0.64, "share_on_the_guest": 0.02}, "atoms_within_3.6_Å_of_the_guest_xyz": "N 2.06 -0.74 1.59; N -1.54 -0.56 2.33; O 1.78 0.49 -2.35; O -1.44 2.27 1.35; N 1.54 2.32 1.40; O -0.99 -3.10 0.75; N 3.09 -1.26 -0.74; Si 3.38 -0.29 0.64; O -0.45 3.45 -0.67; Si -0.31 -0.76 3.46"}}}, "+3": {"mean_from_its_crystal_eV": {"r²SCAN": 3.35, "r²SCAN+rVV10": 3.02, "PBEsol": 3.06}, "mean_from_the_free_atom_eV": {"r²SCAN": 1.26, "r²SCAN+rVV10": 0.67, "PBEsol": 0.68, "HSE06": 1.14, "DD-PBE0": 1.03}, "r²SCAN_lowest_sites": {"cell 1": {"from_its_crystal_eV": 3.66, "charge_correction_in_that_eV": 0.97, "film's_bonds_changed": {"broken": {"Hf–N": 1, "Si–N": 1, "Si–O": 1}, "made": {"Hf–O": 1, "Si–N": 1, "Si–O": 1}}, "neighbours_Å": "N 2.07, O 2.12, O 2.36, N 2.42", "guest's_Bader_charge_e": 1.5, "cell's_moment_μB": 0, "lowest_empty_level": {"over_the_film's_valence_edge_eV": 1.5, "share_on_the_guest": 0.3}, "atoms_within_3.6_Å_of_the_guest_xyz": "N 0.24 -1.89 -0.80; O 0.11 1.85 1.02; O 1.84 -0.18 1.46; N -2.20 0.92 -0.40; O 0.99 -0.18 -2.59; O -0.32 2.01 -2.08; O -2.41 -1.65 0.34; Si 1.07 -1.78 -2.26; Si -1.92 1.54 -1.98; Si 1.54 -1.62 2.30; O 0.04 -1.24 3.02; Hf -1.94 2.37 1.31; Si -3.34 -0.31 0.04; Hf 1.81 1.86 2.17; Hf -1.29 -3.14 -0.43; Si 0.53 1.20 -3.23; O -1.77 0.84 2.93"}, "cell 2": {"from_its_crystal_eV": 3.03, "charge_correction_in_that_eV": 0.89, "film's_bonds_changed": {"broken": {"Hf–O": 3, "Hf–N": 1, "Si–O": 1}, "made": {"Hf–O": 3, "Si–O": 1}}, "neighbours_Å": "O 2.03, N 2.10, N 2.35, O 2.55", "guest's_Bader_charge_e": 1.43, "cell's_moment_μB": 0, "lowest_empty_level": {"over_the_film's_valence_edge_eV": 1.58, "share_on_the_guest": 0.32}, "atoms_within_3.6_Å_of_the_guest_xyz": "O -1.70 1.09 -0.14; N 1.70 -1.16 0.41; N -0.05 0.24 -2.34; O -1.56 -1.94 -0.55; O -0.31 -2.59 1.67; O -0.46 2.85 1.26; Hf -1.18 -1.61 -2.45; Si -1.84 2.56 0.51; O 2.33 0.45 2.35; O 0.48 -2.71 -1.95; O 2.60 -0.47 -2.26; O -2.35 -1.05 2.34; Hf 1.56 -1.88 2.53; Si -0.18 1.92 -2.96; Si 1.41 0.03 -3.25; Hf 3.48 -0.02 0.70"}}}}, "charges_with_no_value": {"0": "In r²SCAN an electron lies in the film, away from the guest, in most or all of the cells."}, "doubts": ["Some of these results are doubtful; see the notes after them."], "notes_on_the_results": {"doubts": ["At charge +1 in cell 1, the film ends 0.18 eV lower in r²SCAN once the guest is taken out again, and that gain isn't counted.", "At charge +2 in cell 1, in r²SCAN, r²SCAN+rVV10, PBEsol and HSE06, a hole lies in the film, or in a new bond between its anions.", "At charge +2 in cell 1, in DD-PBE0, much of the spin lies in the film, away from the guest.", "At charge +2 in cell 1, the film ends 0.18 eV lower in r²SCAN once the guest is taken out again, and that gain isn't counted."]}, "run_times": ["the guest's starting places, by geometry alone, 2 runs: 9 to 13 s each on 4 vCPUs (AMD EPYC 9755).", "relaxations with a learned potential, and not DFT, 16 runs (111 atoms): 4 to 30 s each on one shared H100.", "relaxations at each charge, in r²SCAN at the searches' cutoff, in our DFT code, 2 runs (111 atoms): 73 to 81 s each on one H100.", "relaxations at each charge, in r²SCAN at the searches' cutoff, in our DFT code, 4 runs (111 atoms): 50 to 281 s each on 4 vCPUs (AMD EPYC 9755).", "single points in r²SCAN, then r²SCAN+rVV10, then PBEsol, with the search for lower states, in our DFT code, 8 runs (110 to 111 atoms): 100 to 337 s each on 8 vCPUs (AMD EPYC, AMD EPYC 9755).", "single points in HSE06, then DD-PBE0, with the search for lower states, in our DFT code, 2 runs (110 atoms): 17 to 23 s each on one H200.", "relaxations of the film with the guest taken out, in r²SCAN at the searches' cutoff, in our DFT code, 2 runs (110 atoms): 315 to 469 s each on 4 vCPUs (AMD EPYC 9755).", "single points in r²SCAN, with the search for lower states, in our DFT code, 2 runs (110 atoms): 256 to 398 s each on 8 vCPUs (AMD EPYC 9755).", "single points in HSE06, then DD-PBE0, with the search for lower states, in our DFT code, 6 runs (111 atoms): 18 to 38 s each on one H100.", "the free atom in r²SCAN, in our DFT code (1 atoms): 1,729 s on 8 vCPUs (Intel Xeon).", "the free atom in r²SCAN+rVV10, in our DFT code (1 atoms): 663 s on 8 vCPUs (AMD EPYC).", "the free atom in PBEsol, in our DFT code (1 atoms): 1,357 s on 8 vCPUs (Intel Xeon).", "the free atom in HSE06, in our DFT code (1 atoms): 475 s on 8 vCPUs (Intel Xeon).", "the free atom in DD-PBE0, in our DFT code (1 atoms): 391 s on 8 vCPUs (AMD EPYC 9755).", "the guest's own crystal, relaxed in r²SCAN, in our DFT code (2 atoms): 27 s on 8 vCPUs (AMD EPYC).", "the guest's own crystal, relaxed in r²SCAN+rVV10, in our DFT code (2 atoms): 35 s on 8 vCPUs (Intel Xeon).", "the guest's own crystal, relaxed in PBEsol, in our DFT code (2 atoms): 21 s on 8 vCPUs (Intel Xeon)."]}